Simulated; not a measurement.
{"material": "amorphous Si₁O₁.₄₅N₀.₃₆ on InAs", "family": "amorphous insulators on silicon, germanium and other cubic channels", "design": {"channel": "InAs", "host": "Si", "guest": null, "share": 0.5, "nitrogen": 0.2}, "what": "band alignment of amorphous Si₁O₁.₄₅N₀.₃₆ and InAs(001), as the mean of 10 stacks", "method": "A stack is periodic, with two abrupt interfaces on InAs(001), and has no native oxide, interlayer, hydrogen or fixed charge. Both of the channel's faces end in In. The insulator has just enough extra anions to take the electrons of the faces' cut bonds. The insulator was melted and quenched between the faces by the learned potential PET-MAD, with every mass set to 25 u, under restraints that keep the channel whole, its back bonds free of anions, the anions apart and the film unpolarised. Then r²SCAN relaxed it for up to about eight steps at one k-point, with the channel's inner planes held, and lined up the two sides by the potentials at their atoms. The insulator's edges are medians over 6 cells of the glass alone, which PET-MAD quenched and r²SCAN relaxed. They are from PBE0 with 1/ε∞ of exact exchange, in one snapshot of PET-MAD's zero-point and 300 K vibrations. The channel's edges are HSE06's at r²SCAN's lattice, with the valence edge raised as spin–orbit coupling raises r²SCAN's. The code is our DFT code, but for the channel's lattice and spin–orbit shift and the glass's ε∞, which are VASP's. The optical permittivity is from r²SCAN in VASP.", "check_against_measurements": {"summary": "This method failed its check, against internal photoemission from one group on 12 channels and photoemission from seven groups on silicon. Between channels, a change in the insulator's conduction edge over the channel's valence edge was 0.68 eV off (root mean square), where 0.5 was allowed and predicting no change gives 0.70. A change of insulator was 0.69 eV off for electrons, against 0.64, and 0.87 for holes, against 0.92. Without silica, both were about twice as far off as predicting no change. Against internal photoemission, the conduction edges of insulators other than silica lay 0.5 eV too low on silicon, on average, and 0.5 eV too high on germanium. Barriers for holes were 0.7 eV too high on average, and Al₂O₃'s and HfO₂'s on silicon 0.9 to 2.3 eV too high. Nine of the alloy channels weren't compared, SiGe among them. The channel's gap, which the barrier for electrons subtracts, is unchecked, as are the density, the permittivity and the bonds.", "properties": {}}, "caveats": ["The potential feels no long-range field, and it sets where the ions near the interface end up, and so the interface's dipole. Melting eight pairs again in r²SCAN moved their mean barriers by up to 0.7 eV, and the standard errors leave that out.", "A stack has a gap if r²SCAN gives it over 0.3 eV at its one k-point. The others are averaged in, and the mean is unsound if they are the majority.", "By our own rule, a cell is partly crystallised if its cations' strongest Bragg peak is over half a perfect crystal's. Glassy ones have 0.15 to 0.4 of it, and some lie between.", "The hybrid's gaps of these glasses can miss those of real films by about 2 eV either way. Silica's is 9.9 eV against a measured 8.9 (Afanas'ev and Stesmans, 2000)."], "percent_of_stacks_with_a_gap": 50.0, "channel_gap_ev": 0.236, "values": {"electron_barrier_ev": 4.679, "hole_barrier_ev": 2.483, "insulator_gap_ev": 7.398, "density_g_cm3": 2.407, "optical_permittivity": 2.474}, "standard_errors_of_sampling": {"electron_barrier_ev": 0.213, "hole_barrier_ev": 0.197, "insulator_gap_ev": 0.195, "density_g_cm3": 0.061, "optical_permittivity": 0.042}, "standard_deviation_between_stacks_ev": 0.542, "with_the_glass_edges_from": {"r2scan": {"electron_barrier_ev": 3.998, "hole_barrier_ev": 0.576}, "hse06": {"electron_barrier_ev": 4.273, "hole_barrier_ev": 1.315}, "dielectric_dependent_pbe0_at_rest": {"electron_barrier_ev": 5.134, "hole_barrier_ev": 2.645}}, "partly_crystallised_but_counted_with_the_rest": {"stacks": "0 of 10", "cells_of_the_glass": "0 of 6"}, "definitions": "The barrier for holes is the channel's valence edge less the insulator's, and that for electrons is the insulator's conduction edge less the channel's. By our own rule, the glass's valence edge passes over one filled level for every 20 anions, which in oxides usually puts it 0.2 to 0.7 eV under the highest, and with nitrogen can put it further. Its conduction edge passes over up to as many empty levels that are spread over fewer than ten atoms.", "run_times": ["r²SCAN and HSE06 on the channel's crystal in our DFT code (8 atoms): 52 s on 16 vCPUs (AMD EPYC).", "melt, quench and vibrations of the glass with PET-MAD, 6 runs (121 atoms): 1,526 to 1,768 s each on 4 vCPUs (Intel Xeon).", "r²SCAN relaxation of the glass in our DFT code, 6 runs (121 atoms): 119 to 493 s each on 16 vCPUs (AMD EPYC, Intel Xeon).", "levels of the glass in our DFT code, once with HSE06 and twice with dielectric-dependent PBE0, 6 runs (121 atoms): 172 to 542 s each on 16 vCPUs (AMD EPYC, Intel Xeon).", "melt and quench of the insulator on the channel with PET-MAD, 10 runs (279 atoms): 691 to 1,629 s each on 16 vCPUs (AMD EPYC, Intel Xeon).", "r²SCAN relaxation of the stack in our DFT code, 10 runs (279 atoms): 286 to 917 s each on 16 vCPUs (AMD EPYC, Intel Xeon)."]}